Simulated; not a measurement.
{"formula": "Ba2AuP2", "space_group": "C2/m", "property": "optical response and colour of a metal", "method": {"name": "r²SCAN+rVV10", "program": "dft", "known_error": "In our tests on 21 metals, its reflectance near 633 nm missed the measured one by 4 percentage points in the median, but by 19 to 28 in copper, TiN and AuAl₂, and in an earlier test by 38 in VN."}, "notes": ["The spectrum is that of independent particles, without local fields or spin–orbit coupling. The free electrons' damping isn't calculated, but taken as 0.1 eV. The transitions between bands are smeared by 0.1 eV, and their lifetimes, which would smooth peaks and dips, are left out.", "A reflectance is a flat surface's at normal incidence, and the colour is that of its mirror reflection in daylight. They and ε are means over polarisations. The film is free-standing and has that mean ε, and the sunlight is AM1.5G. The sphere is far smaller than the wavelength, and a value for a range is a mean over photon energy.", "r²SCAN+rVV10 puts the filled d bands of Au too high, so any transitions from them begin too low, in a true metal by some tenths of an eV.", "The remaining notes are on the crystal's structure and ground state.", "The ground state's two gaps alone don't show whether spin–orbit coupling has inverted the bands."], "caution": "Some of these results are doubtful; see the notes after them.", "structure": {"cell": {"a": 11.718, "b": 4.401, "c": 11.198, "beta": 108.88}, "sites": [["Ba", "4i", 0.0859, 0, 0.4053], ["Ba", "4i", 0.2973, 0, 0.8526], ["Au", "4i", 0.4298, 0, 0.1751], ["P", "4i", 0.0408, 0, 0.921], ["P", "4i", 0.3466, 0, 0.3554]], "relaxed_in": "r²SCAN+rVV10", "starting_structure": "a calculated one from the Alexandria database"}, "values": {"unscreened_plasma_energy_of_free_electrons_eV": null, "polarisation_of_plasmon_and_onset": "none, as they are those of the mean ε", "lowest_plasmon_eV": null, "interband_onset_eV": 0.31, "reflectance_percent": {"450 nm": 39, "550 nm": 36, "633 nm": 37, "650 nm": 37}, "permittivity_at_633_nm": {"ε1": 11, "ε2": 11}, "interband_ε2": {"0.5 eV": 2.1, "0.75 eV": 2.7, "1 eV": 4.3, "1.25 eV": 7.0, "1.5 eV": 9.3, "2 eV": 11, "3 eV": 11, "5 eV": 6.8}, "colour_CIELAB": {"L*": 67, "a*": 1, "b*": -2, "C*": 3}, "sunlight_absorbed_by_an_opaque_piece_percent": 62, "daylight_through_a_10_nm_film_percent": 37, "width_of_hyperbolic_range_eV": 0.0, "absorption_of_a_small_sphere_in_water_um2_per_um3": {"400 to 700 nm": 12, "700 to 1350 nm": 3.0}, "mean_interband_ε2_from_800_to_2500_nm": 5.1}, "ground_state": {"method": "r²SCAN+rVV10", "program": "dft", "energy_above_hull_meV_per_atom": 51, "magnetic_order": "none"}, "notes_on_the_results": {"notes": ["In this method it is a semimetal, whose few free carriers depend on how the Fermi level is smeared. Their plasma energy comes out about 0.6 eV (0.9 along b, 0.4 at 7° from c and 0.3 nearly perpendicular to the bc plane), which is too rough to count as a value, and the plasmon gets none either.", "Up to 8 eV, the mean ε₂ of the transitions between bands has a local peak of 12 at 2.8 eV. It first reaches 1 at 0.31 eV.", "At 633 nm, by axis, ε is 6.3 + 7.2i at 47° from a, 9.0 + 7.7i along b and 16 + 17i at 28° from c. Depending on the polarisation, the reflectance runs from 30 to 47%, a contrast of 16 points by the unrounded values.", "The absorption of a small sphere of it in water has no strong, clear peak between 0.5 and 5 eV, but rises to 49 μm² per μm³ by 5 eV. The sphere's plasmon needs ε₁ near −3.5 and a small ε₂.", "From 6.18 eV to 7.13 eV, ε₁ is negative for one polarisation and positive for another, and that is the widest of several such stretches. But to count as hyperbolic it has to be larger in size than ε₂ in both, and no such range is 0.05 eV wide. Within that stretch it comes nearest at 6.60 eV, where ε is −0.70 + 4.8i at 12° from c and 0.68 + 5.3i at 31° from a.", "The remaining notes are on the crystal's structure and ground state.", "The ground state's bands, in r²SCAN+rVV10, touch or overlap only slightly, and that functional can close a real gap."]}, "run_times": {"this_property": ["r²SCAN+rVV10 single point with independent-particle optics (10 atoms, 240 k-points, 144 bands, k·p interpolation between the k-points): 86 s on 16 vCPUs (Intel Xeon)."]}}